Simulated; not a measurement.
{"formula": "NaPuSiS4", "space_group": "P-1", "property": "band gap", "method": {"name": "HSE06, without phonons or spin–orbit coupling", "program": "dft", "known_error": "We have no test on such magnets, and in our tests on four magnetic dioxides of actinides HSE06 missed the measured gap by 0.3 eV on average."}, "notes": ["Spin–orbit coupling, which is left out, splits a partly filled f shell, and may change this gap markedly.", "The remaining notes are on the crystal's structure and ground state.", "A partly filled 5f shell has several states in r²SCAN, and a calculation can end in one that is up to 0.1 eV per atom above the lowest, with another gap and another ranking of the magnetic orders. An order of the 5f electrons can distort a crystal far more here than it really does: in our tests it strained a cubic one by 3.5%.", "r²SCAN puts the filled 5f levels of plutonium too high and the empty ones too low, so the real gap may be much wider than r²SCAN's.", "r²SCAN can choose the wrong magnetic order, or give one to a crystal that really has none."], "caution": "The crystal's structure or ground state is in some doubt; see the notes after the results.", "structure": {"cell": {"a": 6.508, "b": 6.747, "c": 7.936, "alpha": 87.45, "beta": 72.05, "gamma": 84.84}, "sites": [["Na", "2i", 0.2314, 0.1984, 0.0582], ["Pu", "2i", 0.2719, 0.2907, 0.55], ["Si", "2i", 0.2747, 0.7562, 0.3086], ["S", "2i", 0.0694, 0.7916, 0.1496], ["S", "2i", 0.0901, 0.7149, 0.5799], ["S", "2i", 0.4755, 0.996, 0.2778], ["S", "2i", 0.4923, 0.4921, 0.7556]], "relaxed_in": "r²SCAN", "starting_structure": "a calculated one from the Alexandria database"}, "values": {"band_gap_eV": 2.87, "gap_type": "direct", "valence_top_at": "Γ", "conduction_bottom_at": "Γ", "least_direct_gap_eV": 2.87, "band_gap_with_spin_orbit_eV": null}, "ground_state": {"method": "r²SCAN", "program": "dft", "energy_above_hull_meV_per_atom": 0, "band_gap_eV": 0.83, "band_gap_with_spin_orbit_eV": 0.65, "magnetic_order": "ferromagnetic", "kind_of_order_is_decided_in_this_method": false}, "notes_on_the_results": {"notes": ["Both edges belong to the majority spin.", "HSE06 with spin–orbit coupling isn't set up here for magnets. The change that the coupling makes in r²SCAN would leave a gap of 2.69 eV, but what it does to this partly filled shell there needn't hold in HSE06.", "The remaining notes are on the crystal's structure and ground state.", "The crystal's relaxation began in space group P2_1/m with 14 atoms in the primitive cell, and didn't keep that symmetry.", "One compound that might be among its lowest competing phases, Pu₄Si₃S₁₂ (structure by analogy, space group R3c, with 38 atoms in its primitive cell), went uncalculated, so the energy above the hull may be too low.", "The ground state's moments on plutonium are the spins alone, without the orbital moments that spin–orbit coupling brings. The real moments on plutonium, and their order, may be quite different, or they may vanish.", "The magnetic order is undecided, since an order that lay near or below parallel spins in rougher runs has no final run on this structure."]}, "run_times": {"this_property": ["HSE06 single point with band energies, 2 runs (14 atoms, 24 k-points, bands at 4 k-points, spin-polarised): 11 to 13 min each on 16 vCPUs (Intel Xeon).", "PBEsol+U single point, 2 runs (14 atoms, 12 k-points, spin-polarised): 20 to 69 s each on 4 vCPUs (Intel Xeon).", "PBEsol+U search for the lowest filling of the orbitals (14 atoms, 12 k-points, spin-polarised, light settings): 1.7 min on 4 vCPUs (Intel Xeon).", "Together these used 6.4 vCPU-hours."]}}